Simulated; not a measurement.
{"formula": "Pt3TeS8", "space_group": "R-3m", "property": "relaxed structure and formation energy", "method": {"name": "r²SCAN+rVV10", "program": "dft", "known_error": "On layered crystals in our tests, it missed measured formation enthalpies by 0.08 eV per atom and volumes by 1.9% on average. Its competing phases and elements may have used any of our builds. Put on one zero, their energies agreed within 0.13 meV per atom in nine of ten, but about one magnetic run in fifty ended in another state."}, "notes": ["The values with spin–orbit coupling rest on a further run, with no atom moved. All the others leave it out.", "The hull is built from a list of measured and predicted phases of these elements, in the same method. Most of those were relaxed by a learned potential and then loosely by DFT, which in a few left the potential's cell as it was.", "In our tests the cohesive energies of 22 transition metals missed by 0.4 eV per atom on average, and a compound carries its elements' errors in proportion.", "A label such as S1 counts that element's sites, in the structure's order.", "The formation energy is relative to fcc Pt, trigonal Te and orthorhombic S₈.", "Our list of phases has no other structure of this formula, so none was compared.", "Without spin–orbit coupling, a narrow gap in r²SCAN+rVV10 of a compound of Sb, Te, Hg or Tl can be too wide as well as too narrow."], "caution": "Some of these results are doubtful; see the notes after them.", "values": {"formation_energy_eV_per_atom": -0.255, "energy_above_hull_meV_per_atom": 78, "cohesive_energy_eV_per_atom": 4.04, "band_gap_eV": 0.26, "gap_is_direct": false, "least_direct_gap_eV": 0.36, "density_g_per_cm3": 6.4, "volume_Å3_per_atom": 20.96, "magnetic_order": "none", "formation_energy_with_spin_orbit_eV_per_atom": -0.255, "band_gap_with_spin_orbit_eV": 0.3, "least_direct_gap_with_spin_orbit_eV": 0.39, "dimensions_of_bonding": 2, "is_polar": false, "nearest_neighbours_Å": {"Pt–S": 2.4, "Te–S": 2.63}, "neighbours": {"Pt": "6 S at 2.40 Å [PtS₆ octahedron, angles 84 to 96°]", "Te": "6 S at 2.63 Å [TeS₆ octahedron, angles 85 to 95°]", "S1": "3 Pt at 2.40 Å", "S2": "2 Pt at 2.40 Å and 1 Te at 2.63 Å"}, "shortest_distances_of_other_pairs_Å": {"Pt–Pt": 3.56}, "lowest_mixture_of_other_formulas": [{"formula": "PtS2", "space_group": "P-3m1", "share_of_atoms": 0.75, "formation_energy_eV_per_atom": -0.444, "structure_is_from": "the Materials Project"}, {"formula": "S", "share_of_atoms": 0.167}, {"formula": "Te", "share_of_atoms": 0.083}], "energy_above_that_mixture_meV_per_atom": 78}, "structure": {"cell": {"a": 7.125, "c": 17.162}, "sites": [["Pt", "9d", 0.5, 0, 0.5], ["Te", "3b", 0, 0, 0.5], ["S", "6c", 0, 0, 0.2389], ["S", "18h", 0.1519, 0.8481, 0.0866]], "relaxed_in": "r²SCAN+rVV10", "before_relaxation": {"source": "a calculated one from the Alexandria database", "space_group": "C2/m", "cell": {"a": 12.498, "b": 7.218, "c": 7.728, "beta": 123.56}, "sites": [["Pt", "2a", 0, 0, 0], ["Pt", "4e", 0.25, 0.25, 0], ["Te", "2b", 0, 0.5, 0], ["S", "4i", 0.2314, 0, 0.1893], ["S", "4i", 0.245, 0, 0.7871], ["S", "8j", 0.0183, 0.2267, 0.7871]]}}, "notes_on_the_results": {"notes": ["DFT reaches this structure both by itself and after a learned potential has taken the relaxation's first steps. No distortion of lower symmetry was looked for, except any that an order of spins or orbitals brings, so the crystal may be unstable against one.", "With a gap as narrow as this crystal's, r²SCAN+rVV10 can put the wrong valley lowest, as it does in Ge.", "The crystal's relaxation began in space group C2/m with 12 atoms in the primitive cell, and ended within 0.03 Å of the higher symmetry of space group R-3m.", "Through its 6 S, Pt shares edges with 4 Pt and 2 Te. Through its 6 S, Te shares edges with 6 Pt.", "The strongest bonds, judged by their lengths, form layers, and the shortest contact between those is S–S at 3.51 Å.", "No moments survive from a start with parallel spins.", "The band gap is indirect, from a point near k = (0.25, 0.5, 0.5) to the zone-boundary point k = (0, 0.5, 1). The least direct gap lies at the zone-boundary point k = (0, 0.5, 1). Here k is in the reciprocal axes of the conventional cell.", "Spin–orbit coupling changes the gap by at most a third, and on average narrows the direct gaps by under a third of the least one, so the bands are taken not to be inverted by it."]}, "run_times": {"relaxation_and_ground_state": ["The learned potential PET-MAD, first guess at the structure, which DFT may not use (12 atoms): 20 s on 4 vCPUs (AMD EPYC).", "r²SCAN+rVV10 single point, 5 runs (12 atoms): from 9 s (48 k-points, light settings) to 16 s (48 k-points, spin-polarised) on 4 vCPUs (AMD EPYC), summing to 62 s.", "r²SCAN+rVV10 single point, 2 runs (12 atoms, 192 k-points): 8 s each on 16 vCPUs (AMD EPYC).", "r²SCAN+rVV10 relaxation, 4 runs (12 atoms): from 6 s (48 k-points, 2 steps) to 9 s (36 k-points, 7 steps) on 16 vCPUs (AMD EPYC), summing to 32 s.", "r²SCAN+rVV10 single point with band energies, 2 runs (12 atoms, 96 k-points): 8 s (bands at 58 k-points) and 9 s (bands at 152 k-points) on 16 vCPUs (AMD EPYC).", "r²SCAN+rVV10+SOC single point with band energies, 2 runs (12 atoms, 48 k-points): 11 s (bands at 12 k-points) and 16 s (with a search for the band edges over many further k-points) on 16 vCPUs (AMD EPYC).", "Together these used 30 vCPU-minutes."]}}